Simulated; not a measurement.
{"formula": "Pd5Ge", "space_group": "C2/m", "property": "surface energy and work function", "of": {"face": "(0 0 1)", "termination": "half a plane of Pd, with Pd at 0.97 Å and Pd at 1.51 Å beneath it as cut"}, "method": {"name": "r²SCAN on a slab", "program": "dft", "known_error": "In our r²SCAN tests, work functions were 0.2 eV too low on average and up to 0.7 (37 faces of 16 crystals), and five elements' mean surface energies within 21% of measurement; compounds' are untested."}, "notes": ["The surface stress is rough: in our test on one face of a metal, it went from 0.8 to 1.9 N/m with the mesh and the thickness.", "The cut leaves half of one plane on each side, and a face that ends in a whole plane can have very different values.", "The cut breaks 46.8 Pd–Pd (2.68 to 2.99 Å) and 5.2 Pd–Ge (2.70 Å) bonds per nm², for the two new faces together.", "The slab is bare and stoichiometric. A learned potential (PET-OMat) chose its cut and starting positions, from which r²SCAN relaxed it. A reconstruction may have been missed, and no other thickness was tried."], "caution": "Some of these results are doubtful; see the notes after them.", "structure": {"cell": {"a": 9.028, "b": 4.262, "c": 5.405, "beta": 120.54}, "sites": [["Pd", "2a", 0, 0, 0], ["Pd", "4i", 0.309, 0, 0.6758], ["Pd", "4i", 0.3573, 0, 0.2086], ["Ge", "2c", 0, 0, 0.5]], "relaxed_in": "r²SCAN", "starting_structure": "a calculated one from the Alexandria database", "slab": {"atoms": 36, "thickness_A": 14.0, "surface_cell": {"a": 4.99, "b": 7.83, "gamma": 100.0}}}, "values": {"surface_energy_J_per_m2": 1.47, "work_function_eV": 4.8, "tensile_surface_stress_averaged_over_directions_N_per_m": 1.6, "outer_atoms_move_out_from_slab_middle_A": {"Pd": -0.53}}, "ground_state": {"method": "r²SCAN", "program": "dft", "energy_above_hull_meV_per_atom": 38, "magnetic_order": "none"}, "notes_on_the_results": {"notes": ["Another cut of this face gives 1.5 J/m², as the mean of its two sides.", "Another cut of this face, which the learned potential puts about as low or lower, wasn't calculated to the end or failed a check.", "The remaining notes are on the crystal's structure and ground state.", "The crystal lies 38 meV per atom above another structure of this formula, one from the Materials Project in space group C2/m too but with its atoms arranged differently."]}, "run_times": {"this_property": ["The learned potential PET-OMat, first guess at the structure, which DFT may not use (6 atoms): 8 s on 4 vCPUs (AMD EPYC).", "The learned potential PET-OMat, screening and relaxations of candidate slabs, 3 runs (at most 112 atoms): from 33 s (1 face) to 2.9 min (14 faces) on 16 vCPUs, summing to 4.0 min.", "r²SCAN relaxation in a fixed cell, 5 runs (cell with vacuum): from 23 s (18 atoms, 81 k-points, 4 steps) to 2.1 min (36 atoms, 40 k-points, 5 steps) on 16 vCPUs, summing to 6.4 min.", "r²SCAN single point, 9 runs: from 15 s (6 atoms, 2,366 k-points) to 2.3 min (30 atoms, 77 k-points, cell with vacuum) on 16 vCPUs, summing to 8.3 min.", "Together these used 5.0 vCPU-hours.", "These runs were for 5 cuts of its faces together."]}}